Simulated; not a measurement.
{"formula": "La(OH)3", "space_group": "P6_3/m", "property": "surface energy and band edges", "of": {"face": "(1 1 -2 0)", "termination": "2 H, with O at 0.19 Å and O at 0.94 Å beneath it as cut"}, "method": {"name": "r²SCAN on a slab, with HSE06 for the band edges that are marked so", "program": "dft", "known_error": "In our tests on ten faces, ionisation energies were on average 0.4 eV off in HSE06 and 0.8 in r²SCAN, and up to 1.1 and 1.7 too low (MgO), and seven faces' affinities 0.3 and 0.4 eV off on average, and up to 0.9 and 1.2; the surface energy is untested."}, "notes": ["The cut isn't flat, but goes round some atoms.", "The cut breaks 9.2 La–O (2.55 Å) bonds per nm², for the two new faces together.", "The slab is bare and stoichiometric. A learned potential (PET-OMat) chose its cut and starting positions, from which r²SCAN relaxed it, with its middle held. A reconstruction may have been missed.", "The remaining notes are on the crystal's structure and ground state.", "The gap in r²SCAN is typically 20 to 30% too narrow, by our tests."], "values": {"surface_energy_J_per_m2": 0.45, "ionisation_energy_eV": 5.67, "electron_affinity_eV": 1.38, "ionisation_energy_hse06_eV": 6.45, "electron_affinity_hse06_eV": 1.04, "gap_at_face_eV": 4.28, "tensile_surface_stress_averaged_over_directions_N_per_m": 0.5, "outer_atoms_move_out_from_slab_middle_A": {"H": {"least": 0.04, "greatest": 0.46}}}, "structure": {"cell": {"a": 6.552, "c": 3.841}, "sites": [["La", "2c", "1/3", "2/3", 0.25], ["O", "6h", 0.3913, 0.082, 0.25], ["H", "6h", 0.2762, 0.1324, 0.25]], "relaxed_in": "r²SCAN", "starting_structure": "a calculated one from the Materials Project", "slab": {"atoms": 84, "thickness_A": 19.7, "surface_cell": {"a": 3.84, "b": 11.35, "gamma": 90.0}}}, "ground_state": {"method": "r²SCAN", "program": "dft", "energy_above_hull_meV_per_atom": 0, "magnetic_order": "none"}, "run_times": {"this_property": ["The learned potential PET-OMat, first guess at the structure, which DFT may not use (14 atoms): 9 s on 4 vCPUs (AMD EPYC).", "The learned potential PET-OMat, screening and relaxations of candidate slabs, 3 runs (at most 128 atoms): from 2.6 min (1 face) to 8.3 min (12 faces) on 16 vCPUs (AMD EPYC), summing to 15 min.", "r²SCAN relaxation in a fixed cell, 6 runs (cell with vacuum): from 7 s (28 atoms, 15 k-points, 5 steps) to 29 s (56 atoms, 10 k-points, 8 steps) on 16 vCPUs (AMD EPYC), summing to 2.1 min.", "r²SCAN single point, 5 runs: from 8 s (14 atoms, 96 k-points) to 18 s (28 atoms, 24 k-points, cell with vacuum) on 4 vCPUs, summing to 59 s.", "r²SCAN single point, 7 runs (cell with vacuum): from 8 s (56 atoms, 4 k-points) to 26 s (84 atoms, 12 k-points) on 16 vCPUs (AMD EPYC), summing to 1.8 min.", "r²SCAN single point with band energies, 3 runs (cell with vacuum): from 24 s (42 atoms, 24 k-points, bands at 26 k-points) to 49 s (84 atoms, 12 k-points, bands at 20 k-points) on 16 vCPUs (AMD EPYC), summing to 2.0 min.", "r²SCAN single point with band energies, 2 runs (14 atoms, bands at 1 k-point): 5 s (96 k-points) and 6 s (45 k-points) on 4 vCPUs.", "HSE06 single point, 4 runs: from 6 s (14 atoms, 45 k-points) to 83 s (56 atoms, 8 k-points, cell with vacuum) on 16 vCPUs (AMD EPYC), summing to 2.3 min.", "Together these used 6.2 vCPU-hours.", "These runs were for 3 cuts of its faces together."]}}